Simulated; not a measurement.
{"series": "AlH3(N(CH3)3)* → AlH2(N(CH3)3)* + H* on Ir(111)", "what_changes": "the layer that covers the face", "about": "These values are gathered from the members' own records, and the series may have further members that aren't given here. A pair of members is compared in the methods that have both. The methods disagree on it if two put it in opposite orders, each by more than any stated margin, and it's otherwise too close to tell if one is within that margin. Signs are counted likewise. A percentage is null where the mean size is within the margin. Agreement between methods doesn't show that they're right.", "quantities": [{"quantity": "the top above the free molecule, in eV", "methods_and_checks": ["Plane-wave PAW DFT. rev-vdW-DF2 made the structures and vibrations, from starts that learned potentials proposed, and r²SCAN+rVV10, optB88-vdW and RPBE are single points on those structures. optB88-vdW is close kin to rev-vdW-DF2, so their agreement shows little. RPBE has no dispersion, so it binds large fragments too weakly, to the slab and to each other. A star marks what is adsorbed. Energies are electronic, with no zero-point energy unless they say so. PET-MAD ran with D3 dispersion. A covered cell keeps its whole layer, and no barrier to getting through that is counted. Against 15 barriers of small molecules on Ru, Rh, Ir and NiAl, derived from measurements (three are those of functionals that match molecular beams, one of them RPBE), the mean absolute error was 0.41 eV (46% of the mean size) in rev-vdW-DF2, 0.50 (55%) in r²SCAN+rVV10, 0.35 (39%) in optB88-vdW and 0.16 (18%) in RPBE. On average rev-vdW-DF2 put the 7 from the gas 0.56 eV (77%) too low, the 5 splittings on the surface 0.29 eV (31%) too low and the 3 recombinations 0.28 eV (22%) too high. In rev-vdW-DF2, 29 differences between them of over 0.2 eV (0.87 on average) were 58% off, and 86% had the right sign. So rev-vdW-DF2 missed our pass mark (0.2 eV and 25%, with differences under 50% off and 85% right in sign). RPBE met it. Trends between faces are barely tested. No measured case had a halogen, a precursor or a large ligand, or was on Mo or a silicide. That check is of clean faces. Among spectators only two values were checked, water's binding among O on Ru and CO's barrier to burning among O on Rh (with 0.44 of a layer, against the measured 0.5), and the mean absolute error was 0.18 eV (20% of the mean size) in rev-vdW-DF2, 0.33 (37%) in r²SCAN+rVV10, 0.18 (21%) in optB88-vdW and 0.27 (30%) in RPBE. These are too few for a pass."], "members": [{"member": "none", "rev-vdW-DF2": -4.38, "r²SCAN+rVV10": -5.14, "optB88-vdW": -4.14, "RPBE": -3.21}, {"member": "hfac*, 3 in the cell, or 1.9 a nm² (hfac is hexafluoroacetylacetonate, C5HO2F6)", "note": "Its own record lists doubts.", "rev-vdW-DF2": -4.74, "r²SCAN+rVV10": -5.54, "optB88-vdW": -4.68, "RPBE": -2.93}, {"member": "Me-amd*, 4 in the cell, or 2.5 a nm² (Me-amd is N,N'-dimethylacetamidinate, C4H9N2)", "note": "Its own record lists doubts.", "rev-vdW-DF2": -3.12, "r²SCAN+rVV10": -3.91, "optB88-vdW": -2.97, "RPBE": -0.76}, {"member": "acac*, 5 in the cell, or 3.1 a nm² (acac is acetylacetonate, C5H7O2)", "note": "Its own record lists doubts. ", "r²SCAN+rVV10": -3.81, "optB88-vdW": -3.04, "RPBE": -0.97}, {"member": "Cl*, 7 in the cell, or 6.8 a nm²", "note": "Its own record lists doubts.", "rev-vdW-DF2": -4.59, "r²SCAN+rVV10": -5.23, "optB88-vdW": -4.58, "RPBE": -3.18}, {"member": "Al*, 12 in the cell, or 11.6 a nm²", "note": "On the lowest proposed path DFT found no saddle, and its start relaxed straight to the products. Its own record lists doubts.", "rev-vdW-DF2": -1.38, "r²SCAN+rVV10": -1.67, "optB88-vdW": -1.44, "RPBE": -0.59}, {"member": "F*, 12 in the cell, or 11.6 a nm²", "note": "Its own record lists doubts.", "rev-vdW-DF2": -6.51, "r²SCAN+rVV10": -7.42, "optB88-vdW": -6.47, "RPBE": -5.02}]}]}